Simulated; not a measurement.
{"material": "amorphous SiO₂/largely crystalline HfO₂ with an oxide layer of 75% Th and 25% Mg", "family": "dipole layers between amorphous silica and largely crystalline hafnia", "design": {"dopant": "Th", "codopant": "Mg", "share": 25}, "added_cations_1e14_per_cm2": {"Mg": 1.81, "Th": 5.44}, "method": "Learned potentials made this structure. NEP89 quenched the two films, and PET-MAD relaxed them, and then, with every mass set to 25 u, melted the middle of the stack at 5000 K, held it at 3200 K for 4.5 ps, cooled it to 1400 K in 9 ps and then to 100 K, and relaxed it. r²SCAN at 500 eV (PAW, Γ point, dipole correction) then relaxed it for up to 12 steps, towards 0.12 eV/Å. Atoms tagged 0 stayed where the potentials put them, and those tagged 2 moved as one body. The undoped stacks' and crystalline oxides' values were calculated beforehand in the DFT code, with the same PAW files. A threshold shift is the vacuum step of a blank, which is the same stack with a layer of HfO₂, less this stack's.", "check_against_measurements": "This method missed its check: for six elements, differences between mean shifts were 0.32 V off, where 0.25 was allowed and predicting no change gives 0.44. That supports a large change's direction, and not its size. The other quantities are unchecked. No measured shift was compared for Th.", "limits": "There is no silicon channel, gate metal or fixed charge, and the layer was put at the interface by hand. The potentials have no explicit long-range electrostatics. PET-MAD's energies favour large dipoles more than r²SCAN's do, so it probably exaggerates differences between layers. The slab's free faces can set its gap. The melt's height is fixed by an assumed volume for each oxide, which the added thickness mostly repeats.", "note": "This is one small glass. Its step scatters from glass to glass by 0.6 to 1.2 V, depending on the layer, so only the mean of many is a prediction. A state's shares are as the DFT code divides it among the atoms, and another division would give other shares.", "zero_of_the_shifts": "The blank only adds HfO₂ to HfO₂, which should shift nothing, yet its vacuum step lies 0.26 ± 0.05 V from that of the stack with no layer, for an unknown cause. So the zero of these shifts is unsure by about that much, and those from the blank were mostly more negative than the measured ones.", "threshold_shift_of_all_cells_V": {"mean": -0.426, "standard_error": 0.066, "cells": 126, "mean_from_the_stack_with_no_layer": -0.151}, "r2SCAN": {"vacuum_step_hafnia_less_silica_eV": -1.053, "slab_gap_eV": 4.412, "highest_filled_state_shares": {"O": 0.91, "Si": 0.01, "Hf": 0.02, "Th": 0.06, "Mg": 0.01}, "lowest_empty_state_shares": {"O": 0.4, "Si": 0.0, "Hf": 0.6, "Th": 0.0, "Mg": 0.0}, "threshold_shift_V": 0.279, "largest_force_left_eV_per_angstrom": 0.044, "dopants": {"Mg": {"effective_coordination_number": 3.93, "oxygen_bond_angstrom": 1.967, "share_of_its_oxygens_on_Si": 0.38, "share_of_its_oxygens_on_Hf": 0.38}, "Th": {"effective_coordination_number": 5.5, "oxygen_bond_angstrom": 2.326, "share_of_its_oxygens_on_Si": 0.44, "share_of_its_oxygens_on_Hf": 0.48}}, "Si_O_Si_bridges": 41, "oxygens_on_one_Si": 13, "O_O_bonds": 0}, "structure_from_the_learned_potentials": {"cell_angstrom": [10.5, 10.5, 29.0], "elements": "O O O O O O Si O O O O Si O Si O O O O O O Si Si O O O Si O O Si Si O O Si O O O Si Si O O O Si O Si O Si O O O O O Si Si Si O O Si Si O Si O Si O Si O O O Si O O O Si O O O Hf O O O Hf Hf Hf O O O Hf Hf O O O O O O O O O O O Hf O O Hf O Hf O Hf O O Hf Hf O O Hf O O Hf Hf Hf O O O O O Hf Hf Hf O O O O O O Hf O O O Hf Hf O O Hf Hf O O Th Mg Th O O O O O O Th O Th O Th O O Mg O O O O Th", "tags": "1000110101101101010001000110101111010011010010111001100011011011001000101211222212112122121222211111122121122121211221122221211112122112111222121111111111111111111111", "positions_angstrom": [[7.003, 5.161, 12.406], [0.661, 9.747, 8.045], [6.392, 0.08, 5.78], [7.056, 6.276, 7.67], [8.874, 1.016, 11.523], [6.623, 4.58, 9.672], [3.548, 4.322, 8.292], [0.37, 0.206, 12.816], [1.014, 5.761, 5.422], [1.919, 9.062, 10.455], [3.967, 6.645, 11.746], [2.032, 4.522, 5.721], [2.172, 4.758, 11.704], [6.431, 9.564, 9.828], [0.21, 8.219, 5.927], [8.641, 2.216, 9.342], [8.786, 9.761, 6.77], [3.488, 5.377, 9.491], [6.623, 9.384, 8.195], [3.448, 2.837, 8.939], [7.683, 5.137, 8.601], [9.279, 0.582, 13.016], [4.848, 4.446, 7.323], [6.923, 8.059, 5.845], [3.56, 4.6, 5.069], [10.211, 6.419, 9.365], [1.071, 3.516, 16.649], [0.083, 6.417, 7.834], [1.605, 10.2, 9.386], [8.781, 2.547, 7.795], [1.069, 0.973, 10.322], [10.389, 5.225, 13.022], [3.527, 1.061, 13.959], [1.69, 7.987, 13.417], [0.452, 0.403, 5.667], [0.768, 2.753, 12.374], [10.4, 6.648, 6.224], [6.131, 1.59, 6.348], [0.566, 6.843, 10.544], [3.648, 3.992, 16.499], [1.228, 3.154, 5.272], [1.177, 4.255, 12.875], [7.602, 1.926, 6.907], [0.953, 1.858, 6.233], [8.725, 7.439, 12.785], [5.069, 4.354, 5.716], [8.765, 5.859, 9.612], [4.987, 9.152, 10.351], [7.017, 2.774, 11.452], [2.431, 1.623, 6.843], [10.278, 2.245, 7.287], [1.249, 1.274, 11.926], [7.768, 1.664, 10.587], [3.51, 1.493, 8.035], [5.62, 2.829, 5.396], [5.017, 1.381, 7.501], [2.346, 3.434, 15.639], [6.358, 4.229, 11.277], [8.871, 6.285, 5.737], [3.592, 5.234, 11.121], [2.807, 1.085, 12.449], [7.275, 6.494, 6.078], [7.521, 8.841, 10.86], [7.608, 8.609, 12.502], [2.263, 4.556, 7.333], [8.531, 4.134, 7.663], [6.664, 0.656, 10.031], [10.399, 9.663, 6.6], [6.222, 5.468, 5.324], [3.064, 0.186, 8.844], [8.29, 9.856, 13.368], [7.186, 9.444, 6.659], [0.535, 9.1, 19.831], [4.008, 10.171, 23.918], [4.036, 9.035, 19.918], [9.304, 7.96, 19.819], [9.245, 2.525, 21.917], [7.505, 7.731, 23.873], [7.511, 10.174, 23.921], [5.756, 3.772, 23.501], [5.732, 2.744, 19.839], [7.507, 1.114, 22.396], [7.302, 3.611, 15.457], [5.7, 1.365, 18.415], [4.006, 2.478, 23.868], [0.58, 10.46, 18.305], [4.011, 6.358, 22.395], [9.258, 10.494, 22.107], [0.535, 10.234, 16.341], [4.005, 4.922, 23.926], [9.622, 4.918, 15.814], [2.251, 2.518, 21.916], [0.511, 4.918, 23.931], [9.253, 7.772, 21.915], [5.76, 10.495, 22.104], [6.125, 8.481, 13.188], [9.098, 6.564, 18.23], [7.499, 6.586, 20.266], [2.162, 2.6, 19.838], [8.993, 3.982, 18.082], [0.472, 1.398, 20.29], [5.76, 9.024, 23.493], [5.754, 2.522, 21.913], [4.093, 5.317, 18.301], [7.506, 4.923, 23.93], [9.356, 2.775, 19.786], [4.422, 0.225, 16.521], [0.501, 2.476, 23.871], [9.255, 3.773, 23.505], [5.786, 7.988, 19.759], [5.759, 5.243, 22.111], [4.019, 1.356, 20.275], [7.508, 6.362, 22.401], [7.409, 0.868, 16.526], [0.452, 7.11, 16.437], [2.262, 9.02, 23.494], [0.512, 6.356, 22.398], [7.543, 0.098, 18.531], [2.228, 6.118, 18.189], [2.267, 7.767, 21.909], [7.5, 2.48, 23.874], [4.015, 7.729, 23.866], [9.259, 5.246, 22.118], [2.211, 7.731, 19.698], [4.008, 1.109, 22.393], [0.241, 5.334, 17.514], [0.483, 6.658, 20.265], [7.55, 1.383, 20.177], [7.593, 7.43, 15.589], [0.516, 7.726, 23.865], [7.503, 3.896, 20.132], [2.259, 5.24, 22.108], [9.259, 9.025, 23.498], [5.787, 6.52, 18.269], [7.526, 9.114, 20.039], [0.509, 10.167, 23.924], [7.468, 5.284, 18.691], [3.996, 0.007, 18.501], [3.84, 3.825, 19.603], [2.256, 10.492, 22.105], [0.507, 1.108, 22.398], [2.257, 3.772, 23.501], [3.993, 6.519, 20.132], [5.76, 7.771, 21.909], [8.221, 5.598, 14.197], [0.207, 7.135, 12.438], [5.747, 8.987, 15.514], [9.179, 1.736, 14.115], [9.406, 1.367, 18.272], [0.638, 3.853, 19.401], [5.895, 3.997, 18.109], [4.091, 7.749, 15.887], [2.633, 1.904, 15.078], [3.539, 8.722, 11.958], [2.264, 1.231, 18.352], [1.983, 8.595, 15.566], [9.133, 9.27, 18.092], [9.22, 2.507, 16.115], [5.932, 9.285, 18.082], [5.006, 1.664, 14.08], [9.156, 7.896, 16.667], [2.342, 9.114, 18.054], [2.013, 4.267, 14.284], [3.611, 9.929, 14.163], [4.751, 4.148, 11.441], [5.575, 2.328, 16.163]]}, "structure_after_r2SCAN": {"cell_angstrom": [10.5, 10.5, 29.0], "elements": "O O O O O O Si O O O O Si O Si O O O O O O Si Si O O O Si O O Si Si O O Si O O O Si Si O O O Si O Si O Si O O O O O Si Si Si O O Si Si O Si O Si O Si O O O Si O O O Si O O O Hf O O O Hf Hf Hf O O O Hf Hf O O O O O O O O O O O Hf O O Hf O Hf O Hf O O Hf Hf O O Hf O O Hf Hf Hf O O O O O Hf Hf Hf O O O O O O Hf O O O Hf Hf O O Hf Hf O O Th Mg Th O O O O O O Th O Th O Th O O Mg O O O O Th", "tags": "1000110101101101010001000110101111010011010010111001100011011011001000101211222212112122121222211111122121122121211221122221211112122112111222121111111111111111111111", "positions_angstrom": [[6.87, 5.032, 12.337], [0.661, 9.747, 8.045], [6.392, 0.08, 5.78], [7.056, 6.276, 7.67], [8.888, 0.716, 11.363], [6.639, 4.488, 9.63], [3.548, 4.322, 8.292], [0.404, -0.081, 12.666], [1.014, 5.761, 5.422], [1.882, 8.921, 10.318], [3.997, 6.307, 11.887], [2.032, 4.522, 5.721], [2.182, 4.424, 11.569], [6.402, 9.44, 9.812], [0.21, 8.219, 5.927], [8.608, 2.11, 9.308], [8.786, 9.761, 6.77], [3.54, 5.353, 9.51], [6.623, 9.384, 8.195], [3.448, 2.837, 8.939], [7.683, 5.137, 8.601], [9.308, 0.254, 12.837], [4.848, 4.446, 7.323], [6.923, 8.059, 5.845], [3.56, 4.6, 5.069], [10.248, 6.312, 9.359], [1.162, 3.101, 16.486], [0.083, 6.417, 7.834], [1.617, 10.136, 9.336], [8.781, 2.547, 7.795], [1.032, 0.881, 10.242], [10.41, 4.948, 12.893], [3.571, 0.707, 13.735], [1.696, 7.664, 13.248], [0.452, 0.403, 5.667], [0.759, 2.479, 12.378], [10.4, 6.648, 6.224], [6.131, 1.59, 6.348], [0.704, 6.579, 10.505], [3.738, 3.6, 16.26], [1.228, 3.154, 5.272], [1.201, 3.989, 12.768], [7.602, 1.926, 6.907], [0.953, 1.858, 6.233], [8.741, 7.101, 12.578], [5.069, 4.354, 5.716], [8.772, 5.846, 9.617], [4.974, 8.922, 10.261], [7.149, 2.669, 11.44], [2.431, 1.623, 6.843], [10.278, 2.245, 7.287], [1.263, 1.046, 11.837], [7.772, 1.498, 10.546], [3.51, 1.493, 8.035], [5.62, 2.829, 5.396], [5.017, 1.381, 7.501], [2.407, 3.079, 15.447], [6.35, 4.048, 11.2], [8.871, 6.285, 5.737], [3.62, 4.982, 11.111], [2.838, 0.83, 12.255], [7.275, 6.494, 6.078], [7.544, 8.65, 10.724], [7.656, 8.295, 12.331], [2.263, 4.556, 7.333], [8.531, 4.134, 7.663], [6.577, 0.531, 10.113], [10.399, 9.663, 6.6], [6.222, 5.468, 5.324], [3.064, 0.186, 8.844], [8.37, 9.504, 13.221], [7.186, 9.444, 6.659], [0.567, 8.577, 19.569], [4.036, 9.627, 23.627], [4.066, 8.517, 19.637], [9.319, 7.468, 19.543], [9.273, 1.98, 21.625], [7.533, 7.187, 23.581], [7.539, 9.629, 23.63], [5.784, 3.228, 23.209], [5.759, 2.258, 19.57], [7.535, 0.569, 22.104], [7.345, 3.226, 15.308], [5.722, 0.902, 18.142], [4.034, 1.934, 23.576], [0.604, 9.984, 18.081], [4.039, 5.814, 22.103], [9.286, 9.95, 21.816], [0.523, 9.751, 16.117], [4.033, 4.377, 23.635], [9.701, 4.452, 15.588], [2.279, 1.974, 21.624], [0.539, 4.374, 23.639], [9.281, 7.228, 21.624], [5.788, 9.951, 21.812], [6.185, 8.176, 13.016], [9.102, 6.129, 17.936], [7.535, 6.074, 19.989], [2.198, 2.098, 19.558], [9.079, 3.544, 17.864], [0.51, 0.852, 19.998], [5.788, 8.479, 23.202], [5.782, 1.977, 21.621], [4.15, 4.84, 18.041], [7.534, 4.378, 23.639], [9.405, 2.296, 19.534], [4.433, -0.22, 16.262], [0.529, 1.932, 23.58], [9.283, 3.228, 23.214], [5.819, 7.488, 19.476], [5.787, 4.698, 21.819], [4.045, 0.829, 19.994], [7.536, 5.817, 22.109], [7.42, 0.401, 16.26], [0.504, 6.691, 16.201], [2.29, 8.476, 23.202], [0.54, 5.811, 22.107], [7.562, -0.371, 18.271], [2.286, 5.658, 17.914], [2.295, 7.223, 21.617], [7.528, 1.935, 23.582], [4.043, 7.184, 23.575], [9.287, 4.702, 21.827], [2.24, 7.227, 19.416], [4.036, 0.565, 22.102], [0.288, 4.945, 17.269], [0.503, 6.129, 19.948], [7.568, 0.87, 19.913], [7.684, 7.05, 15.369], [0.544, 7.182, 23.574], [7.537, 3.391, 19.862], [2.287, 4.696, 21.817], [9.287, 8.48, 23.207], [5.834, 6.042, 17.984], [7.543, 8.614, 19.776], [0.537, 9.623, 23.632], [7.51, 4.79, 18.418], [4.024, -0.477, 18.237], [3.866, 3.31, 19.312], [2.284, 9.948, 21.813], [0.535, 0.564, 22.106], [2.285, 3.227, 23.209], [4.034, 5.998, 19.865], [5.788, 7.226, 21.617], [8.245, 5.229, 14.033], [0.198, 6.85, 12.347], [5.842, 8.588, 15.285], [9.148, 1.419, 13.905], [9.431, 0.92, 18.005], [0.674, 3.344, 19.24], [5.932, 3.521, 17.862], [4.171, 7.356, 15.604], [2.704, 1.571, 14.853], [3.472, 8.397, 11.799], [2.296, 0.756, 18.059], [2.074, 8.195, 15.381], [9.168, 8.834, 17.876], [9.292, 2.108, 15.918], [5.956, 8.821, 17.825], [5.075, 1.243, 13.841], [9.252, 7.543, 16.412], [2.362, 8.648, 17.807], [2.061, 4.004, 14.161], [3.581, 9.58, 13.912], [4.753, 3.838, 11.313], [5.63, 1.904, 15.923]]}, "run_times": ["melt and quench of 2 cells with the learned potential PET-MAD, 64 runs (166 atoms): 3,061 to 6,061 s each on 4 vCPUs (AMD EPYC, Intel Xeon).", "r²SCAN relaxation, 127 runs (166 atoms): 162 to 914 s each on 16 vCPUs (AMD EPYC, Intel Xeon).", "HSE06 single point, 4 runs (166 atoms): 492 to 948 s each on 16 vCPUs (AMD EPYC, Intel Xeon)."]}